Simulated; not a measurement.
{"formula": "Hf3Cu2Al7", "space_group": "R-3m", "property": "orbital make-up of the electronic states", "method": {"name": "r²SCAN, with Löwdin's projections of the states", "program": "our DFT code", "known_error": "In our tests on 61 crystals, our DFT code and VASP agreed within 0.05 eV on a centre and 1 point on a share nine times in ten, but another choice of orbitals often changes a share by 10 to 60% of itself, and typically moves a centre by 0.1 eV, or by 0.3 for an early metal's d and 0.7 for a metal's p."}, "notes": ["Our DFT code projects the states on free atoms' orbitals, made orthogonal by Löwdin's method, and our own script averages over energy, so counts and shares are approximate.", "A shell's centre is the mean energy of the middle 80% of its filled states, over all its element's atoms, and its marks are the means around their 10% and 90% points. Its count includes its share of the bonds, so a formally empty shell has one too.", "Energies are from the Fermi level, and states are counted down to −12 eV, or −17 for Hf 5d and Al 3p. A shell may have gaps between its marks, so its centre is a mean and needn't be a level. Weight in a distant band can pull a mark far out, and the centre too.", "Densities of states are of both spins, and are converged to about 5%, except beside narrow peaks and in dips. Those at the Fermi level are averaged over about 0.1 eV, so beside a steep edge they take in its tail.", "The rest of the states lies in shells that aren't named, such as most elements' outer s, or in no orbital, as between the atoms. Most metals' empty p shells aren't projected on, so their neighbours' counts and shares take in part of that weight.", "These states are calculated without spin–orbit coupling, which would split Hf 5d."], "structure": {"cell": {"a": 5.24, "c": 24.296}, "sites": [["Hf", "3a", 0, 0, 0], ["Hf", "6c", 0, 0, 0.1431], ["Cu", "6c", 0, 0, 0.3343], ["Al", "3b", 0, 0, 0.5], ["Al", "18h", 0.1638, 0.8362, 0.253]], "relaxed_in": "r²SCAN", "starting_structure": "a calculated one from the Alexandria database"}, "values": {"filled_shells": {"Hf 5d": {"electrons_per_atom": 3.2, "centre_eV": -2.32, "lower_mark_eV": -5.9, "upper_mark_eV": -0.6}, "Cu 3d": {"electrons_per_atom": 9.7, "centre_eV": -4.54, "lower_mark_eV": -5.4, "upper_mark_eV": -3.4}, "Al 3p": {"electrons_per_atom": 2.4, "centre_eV": -4.35, "lower_mark_eV": -8.6, "upper_mark_eV": -1.5}}, "states_at_the_fermi_level_per_eV_per_atom": 0.39, "mean_states_per_eV_per_atom_in_ranges_from_the_fermi_level": {"−1.5 to 0 eV": 0.33, "−0.3 to 0 eV": 0.25, "0 to 0.3 eV": 0.39, "0 to 1.5 eV": 0.57}, "shares_at_the_fermi_level_percent": {"Hf 5d": 57, "Al 3p": 17, "Cu 3d": 4, "the rest": 22}, "states_at_the_fermi_level_per_eV_per_atom_of_its_element": {"Hf 5d": 0.87, "Cu 3d": 0.093, "Al 3p": 0.11}}, "ground_state": {"method": "r²SCAN", "program": "our DFT code", "energy_above_hull_meV_per_atom": 55, "magnetic_order": "none"}, "notes_on_the_results": {"notes": ["Within 1.5 eV of the Fermi level the density of states, per eV and atom and averaged over about 0.1 eV, is highest (0.73) at +1.15 eV. Within 1.5 eV of the Fermi level it is lowest (0.14) at −0.30 eV."]}, "run_times": {"this_property": ["Our DFT code, r²SCAN single point with density of states (12 atoms, 8×8×8 k-mesh, 15×15×15 k-mesh for the density of states): 31 s on 16 vCPUs (AMD EPYC)."]}}